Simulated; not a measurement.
{"formula": "Y4TeSe2S", "space_group": "P2/m", "property": "plasma frequency and Fermi velocity", "method": {"name": "r²SCAN", "program": "The DFT code and BoltzTraP2 26.3.1", "known_error": "In our tests on 28 metals, its plasma frequencies missed the measured ones by 13% in the median and were mostly too high, most of all in the magnets Fe and FeSn, at 1.7 and 2.6 times the measured."}, "notes": ["BoltzTraP2 interpolated the bands from 2124 irreducible k-points. The sums over the Fermi surface are at 300 K, without spin–orbit coupling. The plasma frequency is Drude's, unscreened. All electrons are taken to have one mean free path λ, which isn't calculated. Correlations that make electrons heavier are left out."], "values": {"plasma_frequency_eV": 3.23, "rms_fermi_velocity_1e5_m_per_s": 5.47, "resistivity_times_mean_free_path_1e-16_ohm_m2": 27.7, "lowest_plasma_frequency_eV": 2.07, "highest_plasma_frequency_eV": 3.7, "resistivity_times_mean_free_path_along_best_axis_1e-16_ohm_m2": 21.6, "resistivity_times_mean_free_path_along_worst_axis_1e-16_ohm_m2": 58.5}, "structure": {"cell": {"a": 7.097, "b": 4.097, "c": 7.199, "beta": 109.26}, "sites": [["Y", "2m", 0.2384, 0, 0.718], ["Y", "2n", 0.259, 0.5, 0.2855], ["Te", "1a", 0, 0, 0], ["Se", "1e", 0.5, 0.5, 0], ["Se", "1g", 0.5, 0, 0.5], ["S", "1f", 0, 0.5, 0.5]], "relaxed_in": "r²SCAN", "starting_structure": "a calculated one from the Alexandria database"}, "ground_state": {"method": "r²SCAN", "program": "dft", "energy_above_hull_meV_per_atom": 60, "magnetic_order": "none"}, "notes_on_the_results": {"notes": ["The plasma frequency is 3.70 eV at 2° from a, 3.65 along b and 2.07 at 2° from the normal to the ab plane, with a root mean square of 3.23. On their own k-mesh, these sums have 0.33 states per eV and atom at the Fermi level.", "The resistivity times λ is 21.6 × 10⁻¹⁶ Ω m² at 2° from a, 22.2 along b and 58.5 at 2° from the normal to the ab plane, with a harmonic mean of 27.7."]}, "run_times": {"this_property": ["r²SCAN single point with band energies, 7 runs (8 atoms, 240 k-points): from 10 s (bands at 113 k-points) to 35 s (bands at 2,124 k-points) on 16 vCPUs (AMD EPYC), summing to 1.9 min.", "BoltzTraP2, band interpolation and Boltzmann transport, 4 runs (8 atoms, 4 bands): from 3 s (113 irreducible k-points) to 18 s (2,124 irreducible k-points) on 4 vCPUs (AMD EPYC), summing to 29 s.", "Together these used 32 vCPU-minutes."]}}